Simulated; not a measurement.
{"formula": "ThC", "space_group": "Fm-3m", "property": "relaxed structure and ground state", "method": {"name": "OFR2", "program": "VASP 6.6.1", "in_general": "The crystal is relaxed with density functional theory in VASP, a plane-wave PAW code, using OFR2, a meta-GGA functional that takes the density's Laplacian in place of the orbitals' kinetic energy, with spin. DFT starts from a learned potential's guess (PET-MAD or PET-OMat) where that lies near the starting structure, and from the starting structure too where the guess goes far. A few collinear magnetic orders are tried wherever a moment survives, and the relaxation keeps the starting symmetry unless such an order lowers it. All this is at 0 K, for perfectly ordered crystals, without zero-point energy, spin–orbit coupling, a Hubbard U or long-range dispersion forces. VASP gives the energies, forces and stresses, and our own optimiser moves the atoms and the cell, with the stress corrected for the finite cutoff. In our tests 14 of 17 magnets with up to four atoms gave a result, for 4 to 38 core-hours each, and most larger ones hadn't after three hours on 16 CPUs. Its stress missed its energy's slope by enough to move the volumes of elemental H, Mn and Fe by 4 to 5%, and its forces on Zr were noisy by up to 0.08 eV/Å. Two elements that it doesn't take here converged in it to energies that seem too low by over 0.1 eV per atom, and a compound could do the same.", "caveats": ["In our tests this functional took one or more elements, which it isn't run on, to energies that seem too low by over 0.1 eV per atom. A compound could do the same."]}, "notes": ["Thorium has no stable isotope, so this crystal is radioactive."], "structure": {"cell": {"a": 5.323}, "sites": [["Th", "4a", 0, 0, 0], ["C", "4b", 0.5, 0.5, 0.5]], "relaxed_in": "OFR2", "starting_structure": "a calculated one from the Materials Project", "before_relaxation": {"space_group": "Fm-3m", "cell": {"a": 5.363}, "sites": [["Th", "4a", 0, 0, 0], ["C", "4b", 0.5, 0.5, 0.5]]}}, "values": {"volume_Å3_per_atom": 18.85, "density_g_per_cm3": 10.75, "formation_energy_eV_per_atom": -0.443, "band_gap_eV": 0.0, "magnetic_order": "none"}, "notes_on_the_results": {"notes": ["Relaxed ThC: space group Fm-3m, 2 atoms in the primitive cell, 18.85 Å³ per atom, 10.75 g/cm³", "Neighbours: Th has 6 C at 2.66 Å and 12 Th at 3.76 Å [ThC₆ octahedron]. C has 6 Th at 2.66 Å.", "Formation energy: −0.443 eV per atom, from fcc Th (space group Fm-3m) and graphite (space group P6_3/mmc).", "Magnetism: no moments. No lower state came from starting with parallel spins.", "Band gap (OFR2): none, so it is a metal. The density of states at the Fermi level, averaged over about 0.1 eV, is 0.48 per eV per atom."]}, "run_times": {"this_calculation": ["VASP, OFR2 single point, 3 runs (2 atoms, light settings): from 19 s (1,024 k-points) to 45 s (5×5×5 k-mesh, spin-polarised) on 4 vCPUs, summing to 1.7 min.", "The learned potential PET-OMat, finite-difference Hessian to precondition DFT's relaxation, 2 runs (2 atoms): 9 to 11 s each on 4 vCPUs (AMD EPYC).", "VASP, OFR2 relaxation, 2 runs (2 atoms, 3 steps): 91 s (11×11×11 k-mesh) and 99 s (14×14×14 k-mesh) on 4 vCPUs.", "VASP, OFR2 single point with band energies (2 atoms, 11×11×11 k-mesh, bands at 108 k-points): 44 s on 4 vCPUs (Intel Xeon).", "Together these used 24 vCPU-minutes."]}}